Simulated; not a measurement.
{"formula": "Pd", "space_group": "Fm-3m", "property": "relaxed structure and ground state", "method": {"name": "rVV10", "program": "VASP 6.6.1", "in_general": "The crystal is relaxed with density functional theory in VASP, a plane-wave PAW code, using rVV10, a nonlocal van der Waals functional, with spin. DFT starts from a learned potential's guess (PET-MAD or PET-OMat) where that lies near the starting structure, and from the starting structure too where the guess goes far. A few collinear magnetic orders are tried wherever a moment survives, and the relaxation keeps the starting symmetry unless such an order lowers it. All this is at 0 K, for perfectly ordered crystals, without zero-point energy, spin–orbit coupling or a Hubbard U. VASP gives the energies, forces and stresses, and our own optimiser moves the atoms and the cell, with the stress corrected for the finite cutoff."}, "caution": "Some of these results are doubtful; see the notes after them.", "structure": {"cell": {"a": 3.981}, "sites": [["Pd", "4a", 0, 0, 0]], "relaxed_in": "rVV10", "starting_structure": "a measured one from the Crystallography Open Database", "before_relaxation": {"space_group": "Fm-3m", "cell": {"a": 3.893}, "sites": [["Pd", "4a", 0, 0, 0]]}}, "values": {"volume_Å3_per_atom": 15.78, "density_g_per_cm3": 11.2, "formation_energy_eV_per_atom": 0.0, "band_gap_eV": 0.0, "magnetic_order": "ferromagnetic", "net_spin_moment_μB_per_formula_unit": 0.37, "largest_atomic_spin_moment_μB": 0.38}, "measured": ["Measured at an unlisted temperature: a = 3.890 Å (Wyckoff, Crystal Structures, volume 1, 1963; COD 9008478). The relaxed volume is 7.2% larger.", "The calculation began from the structure of COD 9009820 (Ellner, Journal of the Less Common Metals, 1981, doi:10.1016/0022-5088(81)90140-5)."], "notes_on_the_results": {"notes": ["Relaxed Pd: space group Fm-3m, 1 atom in the primitive cell, 15.78 Å³ per atom, 11.20 g/cm³", "Neighbours: Pd has 12 Pd at 2.82 Å [cuboctahedron].", "Formation energy: 0.000 eV per atom, from fcc Pd (space group Fm-3m, ferromagnetic in rVV10, unlike the real metal).", "Magnetism: undecided, since the lowest states are too close to rank with confidence. One has no moments, and the results here are for another, which is ferromagnetic, with a net moment of 0.37 μB per formula unit (μ₀M = 0.273 T). The moments within atomic spheres, whose radii are about 0.4 of each atom's shortest bond and so grow with it, are Pd 0.38 μB. DFT often gives a metal weak moments that the real one lacks, so these may not be real.", "This is the lowest state found from seven collinear starts. On the structure relaxed from parallel spins, rougher runs with fewer k-points give the states these energies in meV per Pd: parallel, 0; no moments, +9.6. With each relaxed and with the full k-points, the best other state lies 3.4 meV per Pd higher.", "Band gap (rVV10): none, so it is a metal. The density of states at the Fermi level, averaged over about 0.1 eV, is 2.00 per eV per atom. Its spin polarisation is 48%, in favour of the minority spin."]}, "run_times": {"this_calculation": ["VASP, rVV10 single point, 12 runs (light settings): from 5 s (1 atom, 14×14×14 k-mesh) to 80 s (4 atoms, 1,024 k-points, spin-polarised) on 16 vCPUs, summing to 4.9 min.", "The learned potential PET-OMat, finite-difference Hessian to precondition DFT's relaxation, 3 runs (1 atom): 6 to 9 s each on 4 vCPUs (AMD EPYC), summing to 23 s.", "VASP, rVV10 relaxation, 3 runs (1 atom, 3 steps): from 45 s (19×19×19 k-mesh) to 71 s (19×19×19 k-mesh, spin-polarised) on 16 vCPUs, summing to 3.1 min.", "VASP, rVV10 single point with band energies (1 atom, 19×19×19 k-mesh, bands at 232 k-points, spin-polarised): 18 s on 16 vCPUs (AMD EPYC).", "Together these used 2.2 vCPU-hours."]}}